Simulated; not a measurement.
{"formula": "LiAt·H2O", "space_group": "Pmma", "property": "effective masses", "method": {"name": "r²SCAN+rVV10 without spin–orbit coupling or phonons, as the bare bands' conductivity masses, averaged over each edge's carriers at 300 K", "program": "The DFT code and BoltzTraP2 26.3.1", "known_error": "Without spin–orbit coupling, masses in compounds of Tl, Pb, Bi, Po or At can be far off, and in our tests on two lead chalcogenides were about four times the measured ones or more."}, "notes": ["The layers lie in the ab plane.", "A carrier's mass is the harmonic mean over directions.", "The distance to the next band is the least at one k-point, among the states within 0.1 eV of the edge.", "Spin–orbit coupling on its heavy atoms can change the masses markedly.", "Coordinates of k are in the reciprocal axes of the conventional cell.", "The remaining notes are on the crystal's structure and ground state.", "Nearly all the compounds of At from which the hull is built are copies of like elements' compounds, so a missing competing phase is likelier than usual.", "Spin–orbit coupling, left out unless a result names it, is strong in At. In our r²SCAN tests it raised four astatides' formation energies by 0.2 eV per At atom, lowered KAtF₄'s by as much, and narrowed the astatides' gaps by up to 0.9 eV.", "The gap in r²SCAN+rVV10 is typically 20 to 30% too narrow, by our tests.", "With spin–orbit coupling a gap in r²SCAN+rVV10 is usually too narrow, so it needn't be nearer the real one than the gap without."], "structure": {"cell": {"a": 6.39, "b": 4.431, "c": 5.748}, "sites": [["Li", "2a", 0, 0, 0], ["O", "2e", 0.25, 0, 0.2246], ["H", "4k", 0.25, 0.1727, 0.3305], ["At", "2f", 0.25, 0.5, 0.7372]], "relaxed_in": "r²SCAN+rVV10", "starting_structure": "a guess, made by putting other elements into another crystal's structure, with its cell estimated from like compounds, by learned potentials and a fit to DFT's volumes"}, "values": {"electron_mass_mₑ": 0.27, "electron_masses_by_direction_mₑ": {"along c": 0.24, "along a": 0.26, "along b": 0.34}, "electron_mass_within_layers_mₑ": 0.3, "electron_density_of_states_mass_mₑ": 0.27, "effective_density_of_conduction_states_at_300_K_per_cm3": 3.5e+18, "conduction_bottom_at": "Γ", "distance_to_the_next_conduction_band_eV": 0.51, "hole_mass_mₑ": 0.73, "hole_masses_by_direction_mₑ": {"along a": 0.47, "along c": 0.65, "along b": 2.5}, "hole_mass_within_layers_mₑ": 0.79, "hole_density_of_states_mass_mₑ": 1.9, "effective_density_of_valence_states_at_300_K_per_cm3": 6.7e+19, "valence_top_at": "zone-boundary point k = (0.5, 0.5, 0.5)", "distance_to_the_next_valence_band_eV": 0.0}, "ground_state": {"method": "r²SCAN+rVV10", "program": "dft", "energy_above_hull_meV_per_atom": 0, "magnetic_order": "none"}, "notes_on_the_results": {"notes": ["Two bands meet at the valence top, to within 5 meV."]}, "run_times": {"this_property": ["r²SCAN+rVV10 single point with band energies, 2 runs (10 atoms, 60 k-points): 9 s (bands at 1 k-point) and 13 s (bands at 72 k-points) on 4 vCPUs (Intel Xeon).", "r²SCAN+rVV10 single point with band energies, 5 runs (10 atoms, 60 k-points): from 5 s to 15 s (both of those: bands at 320 k-points) on 16 vCPUs, summing to 57 s.", "BoltzTraP2, band interpolation and Boltzmann transport (10 atoms, 4 bands, 823 irreducible k-points): 28 s on 4 vCPUs (AMD EPYC).", "Together these used 19 vCPU-minutes."]}}